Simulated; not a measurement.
{"formula": "Rb3LuP2", "space_group": "Ibam", "property": "spin–orbit splittings at the band edges", "method": {"name": "r²SCAN with spin–orbit coupling", "program": "dft", "known_error": "In our tests on 11 semiconductors with no atom heavier than tellurium, r²SCAN's split-off energies were typically 5% under the measured ones (in Carrier and Wei, arXiv:cond-mat/0403409), while its gaps are usually too narrow, and its spin splittings have had only one test against measurement (Sakano et al., arXiv:1205.3005)."}, "notes": ["The bands, and so the gap, were made self-consistent with spin–orbit coupling, with no atom moved.", "The crystal has an inversion, which with time reversal keeps every level twofold, so no band's spins are split.", "The remaining notes are on the crystal's structure and ground state.", "The gap in r²SCAN+rVV10 is typically 20 to 30% too narrow, by our tests."], "structure": {"cell": {"a": 8.03, "b": 15.171, "c": 6.994}, "sites": [["Rb", "4a", 0, 0, 0.25], ["Rb", "8j", 0.2193, 0.3118, 0], ["Lu", "4b", 0.5, 0, 0.25], ["P", "8j", 0.1828, 0.594, 0]], "relaxed_in": "r²SCAN+rVV10", "starting_structure": "a guess, made by putting other elements into another crystal's structure, and relaxing or resizing it with learned potentials"}, "values": {"r²SCAN_gap_without_the_coupling_eV": 1.19, "r²SCAN_gap_with_the_coupling_eV": 1.19, "valence_top_at": "Γ", "conduction_bottom_at": "Γ", "valence_spin_splitting_meV": 0, "valence_spin_splitting_coefficient_α_eV_Å": 0, "conduction_spin_splitting_meV": 0, "conduction_spin_splitting_coefficient_α_eV_Å": 0}, "ground_state": {"method": "r²SCAN+rVV10", "program": "dft", "energy_above_hull_meV_per_atom": 9, "magnetic_order": "none"}, "notes_on_the_results": {"notes": ["Without the coupling, neither edge is a threefold level that lies clear of the other bands, so no split-off energy is given."]}, "run_times": {"this_property": ["r²SCAN single point, 2 runs (12 atoms): 14 s (24 k-points) and 25 s (96 k-points) on 4 vCPUs (Intel Xeon).", "r²SCAN single point with band energies (12 atoms, 24 k-points, bands at 58 k-points): 13 s on 16 vCPUs (Intel Xeon).", "r²SCAN single point with band energies (12 atoms, 24 k-points, bands at 16 k-points): 20 s on 4 vCPUs (Intel Xeon).", "r²SCAN+SOC single point with band energies (12 atoms, 24 k-points, with a search for the band edges over many further k-points): 22 s on 16 vCPUs (Intel Xeon).", "Together these used 13 vCPU-minutes."]}}